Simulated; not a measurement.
{"formula": "NbCuGe", "space_group": "Pnma", "property": "electric field gradients and quadrupole couplings", "method": {"name": "r²SCAN", "program": "dft", "known_error": "In our tests on 74 crystals, 83 quadrupole couplings of various elements lay typically 10% from the measured ones, and within 25% four times in five, though small ones can be far off."}, "notes": ["The gradients are for atoms at rest. Vzz is the tensor's principal value of largest size. A coupling is the size of eQVzz/h, for the isotope's tabulated quadrupole moment Q (Stone, IAEA, INDC(NDS)-0833, 2021)."], "caution": "Some of these results are doubtful; see the notes after them.", "values": {"sites": {"Nb": {"Vzz_1e21_V_per_m2": 2.57, "asymmetry": 0.52, "isotope": "93Nb", "quadrupole_coupling_size_MHz": 19.9, "highest_NQR_line_MHz": 3.25}, "Cu": {"Vzz_1e21_V_per_m2": 1.06, "asymmetry": 0.58, "Vzz_axis": "towards a neighbouring Ge", "isotope": "63Cu", "quadrupole_coupling_size_MHz": 5.65, "highest_NQR_line_MHz": 2.98}, "Ge": {"Vzz_1e21_V_per_m2": 6.48, "asymmetry": 0.17, "isotope": "73Ge", "quadrupole_coupling_size_MHz": 30.7, "highest_NQR_line_MHz": 5.11}}}, "structure": {"cell": {"a": 6.381, "b": 3.736, "c": 7.411}, "sites": [["Nb", "4c", 0.0159, 0.25, 0.1652], ["Cu", "4c", 0.1584, 0.25, 0.5723], ["Ge", "4c", 0.283, 0.25, 0.8784]], "relaxed_in": "r²SCAN", "starting_structure": "a calculated one from the Alexandria database"}, "ground_state": {"method": "r²SCAN", "program": "dft", "energy_above_hull_meV_per_atom": 15, "magnetic_order": "none"}, "notes_on_the_results": {"notes": ["By Löwdin's projections, Cu's d orbitals hold 9.67 electrons, and dxy + dx²−y² − (dxz + dyz)/2 − dz² is 0.00, with z along the axis of Vzz. These counts move charge from anions to cations, so they compare only between sites with like neighbours, and to about 0.03 electron. A positive imbalance makes Vzz more positive, but uneven p orbitals, which aren't counted, often outweigh it.", "At Nb and Ge, a coarser mesh of k-points may change the gradient by up to a quarter, or by 0.04 × 10²¹ V/m² where it is small.", "The remaining notes are on the crystal's structure and ground state.", "The crystal lies 15 meV per atom above another structure of this formula, one from OQMD in space group P4/nmm."]}, "run_times": {"this_property": ["r²SCAN single point with electric field gradients (12 atoms, 1,008 k-points): 31 s on 16 vCPUs (Intel Xeon).", "r²SCAN single point with electric field gradients (12 atoms, 500 k-points): 54 s on 4 vCPUs (Intel Xeon).", "r²SCAN single point (12 atoms, 500 k-points): 84 s on 4 vCPUs (Intel Xeon).", "Together these used 17 vCPU-minutes."]}}